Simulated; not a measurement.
{"formula": "LiAl(IO3)4", "space_group": "P-1", "property": "refractive index and optical absorption", "method": {"name": "r²SCAN+rVV10 by independent particles, moved to HSE06's gap, without excitons, local fields, phonons or spin–orbit coupling", "program": "dft", "known_error": "In our tests on 54 crystals with direct gaps over 1.2 eV, it missed the refractive index measured below the gap by 3% on average, while Abbe numbers were about a quarter too high, and absorption near the edge was often only half the measured."}, "notes": ["Local fields would lower the index and the absorption most for light polarised perpendicular to its layers. In our tests on four layered semiconductors, that index less the one within the layers was 0.2 to 0.6 too high, so a large birefringence may be half the real one, and a small one many times too small or of the wrong sign. If p, d or f levels of I form a band edge, spin–orbit coupling mixes them, which can brighten a weak or forbidden transition, though not one that parity forbids, and can shrink the spread between polarisations.", "Coordinates of k are in the reciprocal axes of the conventional cell.", "The remaining notes are on the crystal's structure and ground state.", "The gap in r²SCAN+rVV10 is typically 20 to 30% too narrow, by our tests."], "caution": "Some of these results are doubtful; see the notes after them.", "structure": {"cell": {"a": 4.766, "b": 6.23, "c": 8.278, "alpha": 85.79, "beta": 90, "gamma": 88.24}, "sites": [["Li", "1a", 0, 0, 0], ["Al", "1c", 0, 0.5, 0], ["I", "2i", 0.0043, 0.7882, 0.6619], ["I", "2i", 0.494, 0.7206, 0.2486], ["O", "2i", 0.1394, 0.7376, 0.872], ["O", "2i", 0.1912, 0.0384, 0.6173], ["O", "2i", 0.233, 0.2861, 0.9051], ["O", "2i", 0.2514, 0.6094, 0.5692], ["O", "2i", 0.2658, 0.5192, 0.1679], ["O", "2i", 0.3037, 0.9589, 0.1697]], "relaxed_in": "r²SCAN+rVV10", "starting_structure": "a guess, made by putting other elements into another crystal's structure, and relaxing or resizing it with learned potentials"}, "values": {"refractive_index_at_long_wavelengths": 2.02, "electronic_permittivity": 4.09, "refractive_index_at_589_nm": 2.08, "refractive_index_at_589_nm_by_polarisation": {"at 39° from a": 1.98, "at 39° from c": 2.07, "at 5° from b": 2.18}, "birefringence_at_long_wavelengths": 0.185, "birefringence_at_589_nm": 0.206, "abbe_number": 27, "onset_of_direct_absorption_at_1_per_μm_eV": 5.06, "onset_above_band_gap_eV": 0.15, "onset_of_direct_absorption_at_10_per_μm_eV": 5.16, "direct_absorption_at_589_nm_per_μm": 0, "efficiency_of_an_ideal_solar_cell_0.5_μm_thick_by_direct_absorption_percent": 0.0}, "ground_state": {"method": "r²SCAN+rVV10", "program": "dft", "energy_above_hull_meV_per_atom": 0, "magnetic_order": "none"}, "notes_on_the_results": {"notes": ["Every transition is moved up by 0.92 eV, which makes the least direct gap 5.06 eV, as in HSE06. The band gap in HSE06 is 4.91 eV, and without phonons nothing is absorbed between the two.", "The transition across r²SCAN+rVV10's least direct gap, at a point near k = (0.4, 0.44, −0.21), is weak: its Kane energy 2|p|²/m is 0.72 eV, as a mean over polarisations. The first transition at that point whose mean Kane energy is 1 eV or more lies 1.09 eV higher.", "Some polarisation reaches 1 per μm at 5.06 eV, and at 5.20 eV all of them do, a spread of 0.15 eV. The first polarisation lies at 21° from b and the last at 46° from c, 88° apart.", "Up to 12 eV, the mean ε₂, smoothed by 0.1 eV, has a peak of 6.9 at 6.2 eV.", "Spin–orbit coupling, which is left out, narrows the least direct gap by 0.10 eV, and may move the onsets by as much.", "The onsets share the error of HSE06's gap. In our tests on crystals other than halides to which it gave 4 to 6 eV, HSE06 missed 14 measured band gaps by 0.4 eV on average, nearly always too narrow, and 28 edges of absorption by as much, either way."]}, "run_times": {"this_property": ["HSE06 single point with band energies (18 atoms, 24 k-points, bands at 11 k-points): 19 s on 16 vCPUs (AMD EPYC).", "r²SCAN+rVV10 single point with independent-particle optics (18 atoms, 72 k-points, 36-point k-mesh for the optics, 127 bands, k·p interpolation between the k-points): 25 s on 16 vCPUs (AMD EPYC).", "r²SCAN+rVV10 single point with independent-particle optics (18 atoms, 72 k-points, 1 k-point for the optics, 32 empty bands): 18 s on 16 vCPUs (AMD EPYC).", "Together these used 17 vCPU-minutes."]}}